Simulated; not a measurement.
{"formula": "Sc5SiTe5", "space_group": "C2/m", "property": "relaxed structure and formation energy", "method": {"name": "r²SCAN+rVV10", "program": "dft", "known_error": "On compounds with a large volume per atom in our tests, it missed measured formation enthalpies by 0.06 eV per atom and volumes by 1.7% on average. Its competing phases and elements may have used any of our builds. Put on one zero, their energies agreed within 0.13 meV per atom in nine of ten, but about one magnetic run in fifty ended in another state."}, "notes": ["A learned potential took the relaxation's first steps, and DFT finished it. No distortion of lower symmetry was looked for, except any that an order of spins or orbitals brings, so the crystal may be unstable against one.", "The values with spin–orbit coupling rest on a further run, with no atom moved. All the others leave it out.", "The hull is built from a list of measured and predicted phases of these elements, in the same method. Most of those were relaxed by a learned potential and then loosely by DFT, which in a few left the potential's cell as it was.", "In our tests the cohesive energies of 22 transition metals missed by 0.4 eV per atom on average, and a compound carries its elements' errors in proportion.", "The states at the Fermi level are averaged over about 0.1 eV.", "A label such as Sc1 counts that element's sites, in the structure's order.", "The formation energy is relative to hcp Sc (ferromagnetic in r²SCAN+rVV10, unlike the real metal; the moments lower that metal by about 40 meV per Sc atom), diamond Si and trigonal Te.", "Our list of phases has no other structure of this formula, so none was compared."], "values": {"formation_energy_eV_per_atom": -1.313, "energy_above_hull_meV_per_atom": 33, "cohesive_energy_eV_per_atom": 4.8, "band_gap_eV": 0.0, "states_at_fermi_level_per_eV_per_atom": 0.27, "unenhanced_sommerfeld_coefficient_mJ_per_K2_per_mol_of_atoms": 0.63, "density_g_per_cm3": 5.14, "volume_Å3_per_atom": 26.15, "magnetic_order": "none", "formation_energy_with_spin_orbit_eV_per_atom": -1.306, "band_gap_with_spin_orbit_eV": 0.0, "states_at_fermi_level_with_spin_orbit_per_eV_per_atom": 0.27, "dimensions_of_bonding": 3, "is_polar": false, "nearest_neighbours_Å": {"Sc–Si": 2.69, "Sc–Te": 2.86}, "neighbours": {"Sc1": "2 Si at 2.89 Å and 4 Te (2 at 2.91 and 2 at 2.92 Å)", "Sc2 and Sc3": "1 Si at 2.69 to 2.71 Å and 5 Te at 2.86 to 3.02 Å", "Si": "6 Sc (2 at 2.69, 2 at 2.71 and 2 at 2.89 Å) [octahedron]", "Te1": "4 Sc at 2.86 Å", "Te2": "5 Sc (2 at 2.90, 2 at 2.91 and 1 at 2.94 Å)", "Te3": "5 Sc at 2.90 to 3.02 Å"}, "shortest_distances_of_other_pairs_Å": {"Sc–Sc": 3.79}, "lowest_mixture_of_other_formulas": [{"formula": "Sc5Te6", "space_group": "P-3m1", "share_of_atoms": 0.5, "formation_energy_eV_per_atom": -1.443, "structure_is_by_analogy": true}, {"formula": "Sc3Te4", "space_group": "Pbam", "share_of_atoms": 0.318, "formation_energy_eV_per_atom": -1.455, "structure_is_by_analogy": true}, {"formula": "ScSi", "space_group": "Cmcm", "share_of_atoms": 0.182, "formation_energy_eV_per_atom": -0.891, "structure_is_from": "the Materials Project"}], "energy_above_that_mixture_meV_per_atom": 33}, "structure": {"cell": {"a": 12.921, "b": 5.779, "c": 8.133, "beta": 108.69}, "sites": [["Sc", "2a", 0, 0, 0], ["Sc", "4i", 0.3447, 0, 0.1579], ["Sc", "4i", 0.3459, 0, 0.686], ["Si", "2b", 0, 0.5, 0], ["Te", "2d", 0, 0.5, 0.5], ["Te", "4i", 0.1648, 0, 0.8267], ["Te", "4i", 0.1723, 0, 0.3351]], "relaxed_in": "r²SCAN+rVV10", "before_relaxation": {"source": "a calculated one from the Alexandria database", "space_group": "C2/m", "cell": {"a": 12.969, "b": 5.799, "c": 8.171, "beta": 108.7}, "sites": [["Sc", "2a", 0, 0, 0], ["Sc", "4i", 0.3445, 0, 0.1569], ["Sc", "4i", 0.3465, 0, 0.687], ["Si", "2b", 0, 0.5, 0], ["Te", "2d", 0, 0.5, 0.5], ["Te", "4i", 0.1641, 0, 0.8251], ["Te", "4i", 0.1724, 0, 0.3352]]}}, "notes_on_the_results": {"notes": ["Through its 4 Te, Sc1 shares edges with 2 Sc, and corners with 12 Sc (Sc–Te–Sc 85 to 178°). Through its 5 Te, Sc2 shares edges with 6 Sc, and corners with 7 Sc (Sc–Te–Sc 82 to 180°). Through its 5 Te, Sc3 shares edges with 5 Sc, and corners with 9 Sc (Sc–Te–Sc 82 to 180°). That count leaves out Si.", "The relaxed crystal is itself among the listed phases, one from Alexandria.", "No lower state came from starting with parallel spins."]}, "run_times": {"relaxation_and_ground_state": ["The learned potential PET-MAD, first guess at the structure, which DFT may not use (11 atoms): 11 s on 4 vCPUs (AMD EPYC).", "r²SCAN+rVV10 single point, 5 runs (11 atoms): from 16 s (120 k-points, light settings) to 72 s (120 k-points, spin-polarised, light settings) on 4 vCPUs, summing to 3.3 min.", "r²SCAN+rVV10 relaxation (11 atoms, 135 k-points, 6 steps): 31 s on 4 vCPUs (Intel Xeon 6975P-C).", "r²SCAN+rVV10 single point with band energies (11 atoms, 200 k-points, bands at 241 k-points): 75 s on 4 vCPUs (Intel Xeon 6975P-C).", "r²SCAN+rVV10 single point with density of states (11 atoms, 75 k-points, 600-point k-mesh for the density of states): 33 s on 4 vCPUs (Intel Xeon 6975P-C).", "r²SCAN+rVV10+SOC single point with density of states (11 atoms, 75 k-points, 600-point k-mesh for the density of states): 32 s on 16 vCPUs (AMD EPYC).", "Together these used 32 vCPU-minutes."]}}